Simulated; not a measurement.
{"molecule": "Ru(Me-amd)2(CO)2", "what": "The cross section and rate for the ionisation of dicarbonylbis(N,N'-dimethylacetamidinato)ruthenium by electrons, with its polarisability, in the gas", "formula": "C10H18N4O2Ru", "ligands": {"Me-amd": "N,N'-dimethylacetamidinato", "CO": "carbonyl"}, "about": "Each species is calculated as one molecule in vacuum, in its lowest form found. Molecules are chosen to fill series, and some have never been made.", "series": ["The ions of Ru(CO)2X2, in the gas", "The ions of Ru(Me-amd)ₙ(CO)2, in the gas", "The ions of Ru(Me-amd)2(CO)ₙ, in the gas"], "method": {"structure": "The lowest form found of the neutral, a singlet, from starts that the learned potential OrbMol-v2 proposed. It was relaxed in ωB97X-D3(BJ), in PySCF.", "cross_section": "The binary-encounter-Bethe (BEB) model of Kim and Rudd (Phys. Rev. A 50, 3954), a formula with no fitted constant, on the binding and kinetic energies of Hartree–Fock orbitals from PySCF 2.15.1. Those are in def2-TZVP. The level with the largest share (98%) of the orbital that ωB97X-D3(BJ)'s ion lacks is moved to ωB97M-V's vertical ionisation energy, as is any that lies above that, and the others keep Hartree–Fock's energies, which are often too deep. The rates depend strongly on those levels, so they're rougher than the peak. It's the total over all the ions that a collision gives, but leaves out excitation followed by autoionisation. Orbitals of like energies are listed together. Atoms beyond Ne have that basis uncontracted, and SBKJC core potentials, after Huo and Kim (Chem. Phys. Lett. 319, 576). Ionisation from those cores is left out.", "on_G₀W₀'s_levels": "The same sum, on ωB97X-D3(BJ)'s orbitals in that basis, with their binding energies from PySCF's G₀W₀ (density-fitted, by analytic continuation), and with no level moved. Each estimates a band of the photoelectron spectrum, without spin–orbit coupling, though beyond about 20 eV a real band often breaks up into satellites. Levels that DFT puts deeper than 40 eV only keep DFT's energies, and are marked so. A level's make-up is Löwdin's, in the free atoms' orbitals.", "dipole_and_polarisability": "ωB97M-V without its VV10 term, in PySCF, with all electrons in x2c-TZVPPall and diffuse functions. The polarisability is the electronic part alone, from the dipole in small static fields."}, "checks_against_measurements": ["On 1 measured peak cross section of a transition metal's compound, BEB on Hartree–Fock's levels is off by 0.30 Å² (2.0%), but that is too few to judge. BEB on G₀W₀'s levels is off by 9.7%.", "The rates, and the cross sections away from the peak, aren't checked.", "On 23 measured first photoelectron bands of transition metals' compounds (mostly closed shells), G₀W₀ is off by a mean of 0.25 eV (2.6%) and at most 0.7 eV, which passes the limit of 5% that was set beforehand. Their deeper levels aren't checked.", "On 16 measured polarisabilities (of hydrides, halides, three metallocenes and OsO4), ωB97M-V is off by a mean of 0.31 Å³ (3.6%), which passes the limit of 6% that was set beforehand, as do its trends. It had no case like this one, so this counts as unchecked."], "vertical_ionisation_energy_eV": {"ωB97M-V": 7.05, "PBE0-D3(BJ)": 6.88, "r²SCAN-D4": 6.69, "B2GP-PLYP-D3(BJ)": 7.25}, "Hartree–Fock_orbitals_[binding_eV,kinetic_eV,electrons]": [[8.2, 48.4, 4, "moved to the ionisation energy"], [10.0, 57.7, 4], [11.1, 52.9, 4], [11.4, 53.6, 2], [11.6, 47.0, 2], [12.7, 40.5, 4], [13.1, 38.5, 2], [14.5, 37.5, 4], [14.8, 32.2, 4], [15.3, 28.7, 8], [15.7, 27.2, 4], [16.6, 31.5, 2], [16.7, 53.9, 2], [16.9, 44.0, 2], [17.2, 48.6, 6], [17.5, 35.8, 4], [17.5, 43.8, 2], [17.8, 36.1, 4], [18.0, 40.6, 2], [19.2, 42.1, 4], [21.6, 68.0, 4], [23.7, 41.8, 4], [25.9, 37.7, 4], [27.1, 38.5, 4], [31.0, 50.0, 4], [34.2, 49.4, 4], [40.5, 77.3, 4], [60.2, 59.8, 6], [87.6, 37.3, 2], [306.9, 436.0, 20], [422.3, 601.8, 8], [561.6, 794.4, 4]], "BEB_cross_section_Å²": {"8 eV": 0.427, "10 eV": 1.34, "12 eV": 2.69, "15 eV": 5.5, "20 eV": 12.7, "30 eV": 24.7, "50 eV": 35.5, "70 eV": 38.4, "100 eV": 38.1, "200 eV": 31.1, "500 eV": 18.7, "1000 eV": 11.4}, "its_peak": {"eV": 80, "Å²": 38.6}, "BEB_rate_coefficient_for_Maxwellian_electrons_m³_per_s": {"kT = 2 eV": {"value": 1.7e-15, "with_the_methods'_highest_and_lowest_ionisation_energies": [1.5e-15, 2.1e-15]}, "kT = 3 eV": {"value": 9.7e-15, "with_the_methods'_highest_and_lowest_ionisation_energies": [9.1e-15, 1.1e-14]}, "kT = 5 eV": {"value": 5.2e-14, "with_the_methods'_highest_and_lowest_ionisation_energies": [5e-14, 5.5e-14]}, "kT = 10 eV": {"value": 2.6e-13, "with_the_methods'_highest_and_lowest_ionisation_energies": [2.5e-13, 2.6e-13]}}, "on_G₀W₀'s_levels": {"G₀W₀_levels_[binding_eV,kinetic_eV,electrons,make-up]": [[7.3, 51.8, 4, "71% N 2p"], [8.3, 59.7, 4, "56% Ru 4d"], [9.2, 58.2, 2, "62% Ru 4d"], [9.7, 51.5, 2, "55% N 2p"], [10.0, 49.6, 2, "50% N 2p"], [10.3, 47.9, 2, "49% N 2p"], [11.5, 37.4, 2, "37% C 2p, 31% N 2p"], [11.6, 43.1, 2, "34% N 2p, 24% C 2p"], [11.8, 37.2, 2, "35% C 2p, 26% N 2p"], [13.5, 37.6, 4, "52% C 2p, 24% H 1s"], [13.8, 34.3, 4, "53% C 2p, 30% H 1s"], [14.3, 29.6, 8, "57% C 2p, 32% H 1s"], [14.6, 28.7, 4, "55% C 2p, 30% H 1s"], [14.9, 46.0, 2, "38% C 2p, 34% O 2p"], [14.9, 52.5, 8, "48% O 2p, 30% C 2p"], [15.3, 34.8, 2, "47% C 2p"], [15.3, 48.5, 2, "48% O 2p, 36% C 2p"], [15.7, 29.8, 2, "49% C 2p, 20% N 2p"], [16.1, 35.4, 8, "46% C 2p, 24% N 2p"], [17.1, 43.5, 4, "36% C 2p"], [18.2, 66.1, 4, "43% O 2p, 24% C 2s"], [21.0, 43.4, 4, "30% C 2s, 30% H 1s"], [22.8, 38.6, 4, "38% C 2s, 26% H 1s"], [23.6, 39.8, 4, "50% C 2s, 26% H 1s"], [26.2, 50.7, 4, "43% N 2s, 24% C 2p"], [28.8, 50.2, 4, "42% N 2s, 33% C 2s"], [33.8, 78.4, 4, "57% O 2s"], [53.2, 60.2, 6, "97% Ru 4p", "DFT's"], [76.7, 37.5, 2, "94% Ru 4s", "DFT's"], [280.8, 435.5, 20, "99% C 1s", "DFT's"], [391.5, 601.3, 8, "100% N 1s", "DFT's"], [524.5, 793.7, 4, "100% O 1s", "DFT's"]], "BEB_cross_section_Å²": {"8 eV": 0.295, "10 eV": 1.71, "12 eV": 3.87, "15 eV": 7.87, "20 eV": 17.4, "30 eV": 31.2, "50 eV": 42.8, "70 eV": 45.5, "100 eV": 44.6, "200 eV": 35.9, "500 eV": 21.3, "1000 eV": 13.0}, "its_peak": {"eV": 76, "Å²": 45.6}, "BEB_rate_coefficient_for_Maxwellian_electrons_m³_per_s": {"kT = 2 eV": 2.2e-15, "kT = 3 eV": 1.3e-14, "kT = 5 eV": 6.9e-14, "kT = 10 eV": 3.3e-13}, "agreement": "Its first level, at 7.20 eV, is 2% above ωB97M-V's vertical ionisation energy. Its peak is 18% above that on Hartree–Fock's levels, and its rate at kT = 3 eV is 35% above theirs."}, "in_ωB97M-V": {"dipole_moment_D": 4.23, "mean_polarisability_Å³": 29.0}, "atoms_in_ωB97X-D3(BJ)_Å": "Ru 0.000 0.000 0.000; C -3.245 -0.523 -0.424; N -1.938 -0.111 -0.859; C -1.447 -0.348 -2.070; C -2.273 -0.843 -3.226; N -0.142 -0.136 -2.077; C 0.772 -0.357 -3.164; H -3.476 -0.036 0.535; H -3.318 -1.617 -0.264; H -4.038 -0.238 -1.138; H -2.537 -1.901 -3.067; H -1.737 -0.762 -4.179; H -3.210 -0.273 -3.298; H 1.560 0.412 -3.147; H 0.279 -0.305 -4.149; H 1.270 -1.341 -3.086; C -0.562 -3.244 -0.364; N -0.261 -2.067 0.404; C -0.747 -1.824 1.616; C -1.460 -2.851 2.453; N -0.556 -0.555 1.933; C -1.004 0.125 3.116; H 0.112 -3.290 -1.233; H -1.601 -3.248 -0.754; H -0.420 -4.175 0.213; H -2.463 -3.038 2.036; H -0.911 -3.804 2.440; H -1.575 -2.525 3.494; H -0.255 0.875 3.418; H -1.956 0.662 2.944; H -1.151 -0.559 3.969; C -0.017 1.869 0.021; O -0.058 3.015 0.056; C 1.834 -0.069 0.355; O 2.963 -0.135 0.544", "run_times": ["ωB97X-D3(BJ) relaxations of a neutral species, with its vibrations, and its single points in four functionals and with spin–orbit coupling, and its ions at that structure, its Hartree–Fock orbitals and its dipole in small fields, in PySCF (35 atoms): 3,594 s on 32 vCPUs (AMD EPYC).", "ωB97X-D3(BJ) single points of a neutral and its cation, with the neutral's Hartree–Fock orbitals and G0W0 levels, in PySCF (35 atoms): 1,462 s on 32 vCPUs (AMD EPYC)."]}